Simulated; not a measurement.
{"step": "CH2CHCHCH* → CHCHCHCH* + H*", "face": "Ni₂Al₃(10-11)", "about": "Part of a network of reactions for the thermal atomic layer deposition of Ni2Al3 on itself. The slab was cut from the crystal at rev-vdW-DF2's lattice (a = 4.023, c = 4.895 Å), and is 8.5 Å thick, with its lowest 56% of atoms held and Al outermost. In rev-vdW-DF2 it had the lowest surface energy of 27 endings of 9 low-index faces that aren't polar, each in its smallest cell, at chemical potentials midway between those of the film's equilibria with its two neighbouring solids. In rev-vdW-DF2's tests of this slab with Cl, CO and an adatom, a finer k-mesh than the energies' moved an energy of adsorption by up to 0.01 eV (0.9%), a wider cell (where the site was the same) by 0.01 eV (0.9%), and more held layers by 0.04 eV (2.9%), where the percentages are of those energies' mean size.", "method": "Plane-wave PAW DFT in our DFT code. rev-vdW-DF2 made the structures and vibrations, from starts that learned potentials proposed, and r²SCAN+rVV10, optB88-vdW and RPBE are single points on those structures. optB88-vdW is close kin to rev-vdW-DF2, so their agreement shows little, and RPBE has no dispersion, so it binds large fragments too weakly. A star marks what is adsorbed. Each fragment is alone in its cell on a clean face, where a film that grows is crowded and rough. Energies are electronic, with no zero-point energy unless they say so. The slab is Al60Ni30, with its lowest 50 atoms held, in a cell of 1.21 nm² by 25 Å, with a dipole correction. Its k-mesh is 2×2 shifted for structures and 3×3 for energies, which are extrapolated from a Gaussian smearing of 0.2 eV. Each energy had a search for lower electronic states. rev-vdW-DF2's also tested for a magnet, and the other methods have spin only where it found one. Wavenumbers are with the slab held still, so by the reduced mass the stretch of a bond to one of its atoms is too low, by up to about half where that atom is much the lighter. Reactants and products are each at their lowest found, and apart, from runs that aren't among those timed here. Atoms count as bonded within 1.22 times the sum of their covalent radii plus 0.1 Å, and hollows of different stacking aren't told apart.", "search": "The learned potential PET-MAD began 18 scans and 40 guesses with the bonds half made, and refined the lowest, which it also tried at 24 other places. Another learned potential climbed from 32 copies of the lowest tops. DFT tried 3 of the lowest paths, and a lower one may exist. Moves between sites and conformers are taken to be faster than the step. One calculator jumped between all these structures, which is the likely cause of any warning on its trajectory's energy.", "known_errors": ["Against 15 barriers of small molecules on Ru, Rh, Ir and NiAl, derived from measurements (three are those of functionals that match molecular beams, one of them RPBE), the mean absolute error was 0.41 eV (46% of the mean size) in rev-vdW-DF2, 0.50 (55%) in r²SCAN+rVV10, 0.35 (39%) in optB88-vdW and 0.16 (18%) in RPBE. On average rev-vdW-DF2 put the 7 from the gas 0.56 eV (77%) too low, the 5 splittings on the surface 0.29 eV (31%) too low and the 3 recombinations 0.28 eV (22%) too high. In rev-vdW-DF2, 29 differences between them of over 0.2 eV (0.87 on average) were 58% off, and 86% had the right sign. So rev-vdW-DF2 missed our pass mark (0.2 eV and 25%, with differences under 50% off and 85% right in sign). RPBE met it. Trends between faces are barely tested. No measured case had a halogen, a precursor or a large ligand, or was on Mo or a silicide.", "A random 162 steps were searched again on PET-MAD alone, about three times as hard and from another seed. In rev-vdW-DF2 its top was over 0.1 eV lower (about 14% of a typical barrier) in 24, and that much higher in 11. Only 10 of the lower ones were converged saddles that lead to the products, and those were at most 0.5 eV lower.", "As a test of the program alone, VASP made r²SCAN+rVV10 single points on the same structures for 1099 steps of smaller fragments without spin. Its barriers differed from our DFT code's by a mean 0.004 eV (0.6% of their mean size), and by at most 0.03."], "outcome": "The top is a saddle that was converged on DFT's forces, with a negative curvature along its mode. DFT relaxations from its two sides gave the structures before and after it. Those could stop at 0.05 eV/Å, so either may be a shelf and no true minimum.", "top_above_the_reactants_eV": {"rev-vdW-DF2": 1.39, "r²SCAN+rVV10": 1.52, "optB88-vdW": 1.33, "RPBE": 1.31, "range": "0.21 eV, 15% of their mean size (0.19 eV without RPBE)"}, "reaction_energy_eV": {"rev-vdW-DF2": 0.32, "r²SCAN+rVV10": 0.34, "optB88-vdW": 0.24, "RPBE": 0.3, "range": "0.10 eV, 33% of their mean size (0.10 eV without RPBE)", "signs": "agree"}, "rates": {"about": "By transition-state theory, at kT/h over the highest in free energy of the top and the two sides, with no tunnelling, diffusion or count of equivalent paths. Where two fragments meet, a constant is per site, and is to be multiplied by both coverages. The adsorbate's atoms vibrate harmonically on a rigid slab, with imaginary modes and those under 50 cm⁻¹ raised to that, which understates the entropy of what is loosely bound.", "°C": [200, 300, 400], "forward": {"rev-vdW-DF2_zero_point_change_to_the_top_eV": -0.15, "rev-vdW-DF2_prefactor_over_the_top_at_300_°C_per_s": "2.3e+13", "log10_rate_constant_per_s": {"rev-vdW-DF2": [0.1, 2.5, 4.2], "r²SCAN+rVV10": [-1.3, 1.4, 3.2], "optB88-vdW": [0.7, 3.0, 4.6], "RPBE": [0.9, 3.2, 4.7], "range": [2.2, 1.8, 1.5], "range_without_RPBE": [2.0, 1.6, 1.4]}}, "backward": {"rev-vdW-DF2_zero_point_change_to_the_top_eV": -0.02, "rev-vdW-DF2_prefactor_over_the_top_at_300_°C_per_s": "1.6e+13", "log10_rate_constant_per_s": {"rev-vdW-DF2": [2.0, 4.0, 5.4], "r²SCAN+rVV10": [0.9, 3.1, 4.6], "optB88-vdW": [1.8, 3.8, 5.2], "RPBE": [2.6, 4.5, 5.8], "range": [1.7, 1.4, 1.2], "range_without_RPBE": [1.1, 0.9, 0.8]}}}, "in_rev-vdW-DF2": {"apart": {"CH2CHCHCH*": "C to 2 Al; C to 1 Al (×2)", "CHCHCHCH*": "C to 2 Al (×2)", "H*": "H to 1 Al"}, "along_the_path": {"before": {"eV_against_the_top_on_the_structures_mesh": -0.85, "parting_C7–H8_Å": 1.1, "bonded": "C to 2 Al; C to 1 Al (×2)"}, "top": {"eV_against_the_top_on_the_structures_mesh": 0.0, "parting_C7–H8_Å": 1.91, "bonded": "C to 2 Al; C to 1 Al; H to 1 Al"}, "after": {"eV_against_the_top_on_the_structures_mesh": -0.19, "parting_C7–H8_Å": 2.99, "bonded": "C to 2 Al; C to 1 Al; H to 1 Al"}}, "at_the_top": {"bonds_to_the_slab_Å": {"C1–Al(s)": [2.06, 2.17], "C7–Al(s)": [2.01], "H8–Al(s)": [1.67]}, "own_bonds_Å": {"C1–H2": 1.1, "C1–C3": 1.42, "C3–H4": 1.1, "C3–C5": 1.4, "C5–H6": 1.1, "C5–C7": 1.39, "C7–H9": 1.1}, "bader_charge_e": -2.3, "bader_charges_e": {"C1": -1.08, "H2": -0.03, "C3": -0.02, "H4": 0.01, "C5": -0.01, "H6": 0.01, "C7": -0.62, "H8": -0.56, "H9": 0.01}, "work_function_eV": {"clean": 3.87, "with_it": 3.89}, "largest_move_of_a_slab_atom_Å": 0.44, "wavenumbers_cm-1": "596i 105 132 197 225 303 397 414 482 507 679 732 812 918 956 967 1148 1208 1247 1293 1421 1450 1547 2939 2953 2989 3017", "structure_Å": "C1 0.00 0.00 1.75; H2 -0.12 1.06 2.01; C3 -0.03 -0.78 2.93; H4 -0.09 -0.21 3.86; C5 0.04 -2.17 3.13; H6 0.13 -2.47 4.18; C7 0.14 -3.16 2.16; H8 1.98 -2.97 1.69; H9 0.35 -4.16 2.58; Al(s) 1.49 0.00 0.16; Al(s) -1.12 -0.47 0.08; Al(s) -0.45 -3.31 0.24; Al(s) 2.31 -2.59 0.11"}}, "run_times": ["a search for a fragment's poses with the learned potential PET-MAD (99 atoms): 726 s on 16 vCPUs (Intel Xeon).", "a search for a step's saddles with the learned potential PET-MAD (99 atoms): 712 s on 16 vCPUs (AMD EPYC).", "rev-vdW-DF2 search for a saddle and its ends in our DFT code, with the learned potential PET-MAD choosing the steps, 2 runs (99 atoms): 423 to 912 s each on 16 vCPUs (AMD EPYC, Intel Xeon).", "rev-vdW-DF2 relaxation of a slab in our DFT code (90 atoms): 31 s on 16 vCPUs (AMD EPYC).", "rev-vdW-DF2 single point on a slab in our DFT code, with a search for lower electronic states, 3 runs (90 to 99 atoms): 43 to 650 s each on 16 vCPUs (AMD EPYC, Intel Xeon).", "r²SCAN+rVV10 single point on a slab in our DFT code, with a search for lower electronic states, 2 runs (90 to 99 atoms): 135 to 267 s each on 16 vCPUs (AMD EPYC, Intel Xeon).", "optB88-vdW single point on a slab in our DFT code, with a search for lower electronic states, 2 runs (90 to 99 atoms): 32 to 110 s each on 16 vCPUs (AMD EPYC, Intel Xeon).", "RPBE single point on a slab in our DFT code, with a search for lower electronic states, 2 runs (90 to 99 atoms): 42 to 74 s each on 16 vCPUs (AMD EPYC, Intel Xeon).", "searches for saddles and their ends with a learned potential, and not DFT (99 atoms): 8 s on one shared H100.", "rev-vdW-DF2 force constants of an adsorbate by finite differences in our DFT code, 2 runs (99 atoms): 487 to 1,376 s each on 16 vCPUs (Intel Xeon)."]}